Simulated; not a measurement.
{"formula": "La2Ni3As4", "space_group": "P-4m2", "property": "Bader charges", "method": {"name": "r²SCAN, with Bader's analysis of the density", "program": "our DFT code", "known_error": "In our tests on over 100 crystals, our DFT code's and VASP's mean charges of an element differed by 0.01 e in the median, and by about 0.3 e at most, in perchlorates, where our DFT code's match a calculation with all the electrons."}, "notes": ["Sites are numbered by element in the order of the structure's list, and are given only where an element's atoms differ by 0.05 e or more.", "A Bader charge is not an oxidation state: in a salt it's usually smaller, and in an alloy it also counts how the atoms share the space.", "Our own script averages the atoms' charges, and gives any maximum of the density on a bond between two like atoms of a non-metal or metalloid to those atoms.", "Electrons between the atoms, as in an electride, count as an atom's unless the density has a maximum there."], "structure": {"cell": {"a": 4.149, "c": 9.754}, "sites": [["La", "2g", 0, 0.5, 0.2634], ["Ni", "1a", 0, 0, 0], ["Ni", "1b", 0.5, 0.5, 0], ["Ni", "1c", 0.5, 0.5, 0.5], ["As", "2g", 0, 0.5, 0.6138], ["As", "2g", 0, 0.5, 0.8842]], "relaxed_in": "r²SCAN", "starting_structure": "a calculated one, made by putting other elements into a structure from the Materials Project or the Crystallography Open Database and relaxing it with the learned potential PET-OMat"}, "values": {"mean_charges_e": {"La": 1.57, "Ni": -0.11, "As": -0.71}, "charges_of_unlike_sites_e": {"Ni1": -0.07, "Ni2": -0.06, "Ni3": -0.18, "As1": -0.79, "As2": -0.62}, "mean_basin_volumes_Å3": {"La": 20.9, "Ni": 13.3, "As": 21.6}}, "ground_state": {"method": "r²SCAN", "program": "our DFT code", "energy_above_hull_meV_per_atom": 32, "magnetic_order": "none"}, "run_times": {"this_property": ["Our DFT code, r²SCAN single point with Bader charges (9 atoms, 576 k-points): 49 s on 4 vCPUs (AMD EPYC)."]}}